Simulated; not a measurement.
{"formula": "Ba2ZnSi2O7", "space_group": "C2/c", "property": "band gap", "method": {"name": "HSE06, without phonons or spin–orbit coupling, but for the values that name the coupling", "program": "dft"}, "notes": ["Coordinates of k are in the reciprocal axes of the conventional cell."], "structure": {"cell": {"a": 8.44, "b": 10.74, "c": 8.447, "beta": 111.06}, "sites": [["Ba", "8f", 0.2263, 0.0424, 0.4737], ["Zn", "4e", 0, 0.7416, 0.25], ["Si", "8f", 0.1141, 0.2817, 0.1371], ["O", "4e", 0, 0.3333, 0.25], ["O", "8f", 0.0285, 0.3524, 0.9555], ["O", "8f", 0.1093, 0.1323, 0.1322], ["O", "8f", 0.199, 0.1573, 0.7649]], "relaxed_in": "r²SCAN", "starting_structure": "a measured one from the Crystallography Open Database"}, "values": {"band_gap_eV": 5.92, "gap_type": "indirect", "valence_top_at": "zone-boundary point k = (0, 1, 0)", "conduction_bottom_at": "Γ", "least_direct_gap_eV": 6.06, "least_direct_gap_at": "Γ", "band_gap_with_spin_orbit_eV": 5.92}, "ground_state": {"method": "r²SCAN", "program": "dft", "energy_above_hull_meV_per_atom": 0, "band_gap_eV": 4.77, "magnetic_order": "none"}, "notes_on_the_results": {"notes": ["Spin–orbit coupling doesn't change the gap in r²SCAN on this structure, and so is taken not to change HSE06's."], "on_the_method": {"known_error": "In our tests on crystals other than halides to which it gave 4 to 6 eV, HSE06 missed 14 measured band gaps by 0.4 eV on average, nearly always too narrow, and 28 edges of absorption by as much, either way."}}, "run_times": {"this_property": ["HSE06 single point with band energies (24 atoms, 18 k-points, bands at 1 k-point): 41 s on 16 vCPUs (AMD EPYC).", "r²SCAN+SOC single point with band energies (24 atoms, 30 k-points, with a search for the band edges): 7.2 min on 16 vCPUs (AMD EPYC).", "Together these used 2.1 vCPU-hours.", "Of these, the runs added for a study of the band edges with spin–orbit coupling used 1.9 vCPU-hours."]}}